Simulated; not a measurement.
{"formula": "SrSn2", "space_group": "Fd-3m", "property": "band gap", "method": {"name": "HSE06, without phonons or spin–orbit coupling, but for the values that name the coupling", "program": "dft", "known_error": "In our tests HSE06 closed several narrow gaps, of up to 0.3 eV, and an optical one of 0.75 eV. A zero can also be false where the real crystal has a lower symmetry."}, "caution": "The crystal's structure or ground state is in some doubt; see the notes after the results.", "values": {"band_gap_eV": 0.0, "band_gap_with_spin_orbit_eV": 0.0}, "structure": {"origin_choice": 2, "cell": {"a": 8.995}, "sites": [["Sr", "8a", 0.125, 0.125, 0.125], ["Sn", "16d", 0.5, 0.5, 0.5]], "relaxed_in": "r²SCAN", "starting_structure": "a calculated one from the Alexandria database"}, "ground_state": {"method": "r²SCAN", "program": "dft", "energy_above_hull_meV_per_atom": 143, "band_gap_eV": 0.0, "band_gap_with_spin_orbit_eV": 0.0, "magnetic_order": "none"}, "notes_on_the_results": {"notes": ["The valence and conduction bands overlap, by at least 0.20 eV.", "When HSE06 is made self-consistent with spin–orbit coupling, any gap is still under 0.05 eV.", "The remaining notes are on the crystal's structure and ground state.", "The crystal lies 143 meV per atom above another structure of this formula, one built by analogy with a form of CaGe₂, in space group P6_3mc."]}, "run_times": {"this_property": ["HSE06 single point with band energies (6 atoms, 5×5×5 k-mesh, bands at 7 k-points): 21 s on 16 vCPUs (Intel Xeon).", "HSE06+SOC single point with band energies (6 atoms, 5×5×5 k-mesh, bands at 4 k-points): 3.3 min on 16 vCPUs (Intel Xeon).", "Together these used 58 vCPU-minutes."]}}